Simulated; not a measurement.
{"formula": "Tm", "space_group": "P6_3/mmc", "property": "sound speeds, the Debye temperature, and rough estimates of the thermal conductivity", "method": {"name": "Christoffel's equation for sound, starting from the crystal as relaxed in r²SCAN", "program": "VASP 6.6.1", "run_in": "r²SCAN", "by_quantity": ["Debye temperature, longitudinal speed of sound, transverse speed of sound: r²SCAN, from the elastic constants"], "in_general": "The elastic constants, from strained cells in the ground state's own method, give the speeds and the Debye temperature. Cahill's model gives the conductivity of a glass, and Slack's formula a rough one for the crystal, with no scattering calculated and the anharmonicity guessed from Poisson's ratio. In our test on 51 measured crystals, with r²SCAN's elastic constants, Slack's was typically off by a factor of 2.6, either way. The ground state's own program gives the stresses. Our own scripts fit the elastic constants to them, and apply the published formulas.", "caveats": ["Our PAW files hold the 4f electrons of Tm in the core, as those of a trivalent ion, so its 4f moments and levels are left out unless a method treats that shell by name."]}, "values": {"longitudinal_sound_speed_of_a_polycrystal_in_km/s": 3.14, "shear_sound_speed_of_a_polycrystal_in_km/s": 1.9, "Debye_mean_of_the_sound_speeds_in_km/s": 2.1, "highest_sound_speed_in_any_direction_in_km/s": 3.2, "lowest_sound_speed_in_any_direction_in_km/s": 1.83, "acoustic_impedance_of_a_polycrystal_in_MRayl": 28.8, "Debye_temperature_from_the_elastic_constants_in_K": 200, "least_lattice_thermal_conductivity_at_300_K_by_Cahill's_model_in_W/(m_K)": 0.38, "lattice_thermal_conductivity_at_300_K_by_Slack's_formula_in_W/(m_K)": null}, "structure": {"cell": {"a": 3.53, "c": 5.675}, "sites": [["Tm", "2c", "1/3", "2/3", 0.25]], "relaxed_in": "r²SCAN", "starting_structure": "a measured one from the Crystallography Open Database"}, "notes_on_the_results": {"notes": ["Sound, from the elastic constants by VASP's r²SCAN: in a polycrystal 3.14 km/s lengthwise and 1.90 in shear, from a bulk modulus of 46.1 GPa, a shear modulus of 33.2 GPa and a density of 9.16 g/cm³. Its acoustic impedance is 28.8 MRayl.", "The three waves' speeds in km/s are 3.20, 1.90 and 1.83 along a; 3.14, 1.90 and 1.90 along c. Over all directions they range from 1.83 to 3.20.", "Debye temperature: 200 K, from a mean speed of 2.10 km/s, which is over the single crystal's directions and weights the slowest waves most.", "Cahill's model gives 0.38 W/(m K) at 300 K for the conductivity that its lattice would have as a glass, which is roughly the least that it could have.", "In r²SCAN it is a metal, whose electrons carry and scatter heat, so Slack's estimate is left out."]}, "run_times": {"this_calculation": ["The learned potential PET-OMat, finite-difference Hessian to precondition DFT's relaxation, 5 runs (2 atoms): 1 to 15 s each on 4 vCPUs (AMD EPYC), summing to 32 s.", "VASP, r²SCAN relaxation in a fixed cell for the elastic constants, 3 runs (2 atoms, 7,935 k-points, spin-polarised, 1 step): 92 s to 3.6 min each on 16 vCPUs, summing to 8.8 min.", "VASP, r²SCAN relaxation in a fixed cell for the elastic constants, 2 runs (2 atoms, 7,935 k-points, spin-polarised, 3 steps): 29 to 37 min each on 32 vCPUs (AMD EPYC).", "Together these used 37 vCPU-hours."]}}